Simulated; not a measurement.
{"formula": "UOBr2", "space_group": "Cm", "property": "band gap", "method": {"name": "HSE06, without phonons or spin–orbit coupling", "program": "dft", "known_error": "We have no test on such magnets, and in our tests on four magnetic dioxides of actinides HSE06 missed the measured gap by 0.3 eV on average."}, "notes": ["HSE06 with spin–orbit coupling isn't set up here for magnets.", "Spin–orbit coupling, which is left out, splits a partly filled f shell, and may change this gap markedly.", "The remaining notes are on the crystal's structure and ground state.", "A partly filled 5f shell has several states in r²SCAN, and a calculation can end in one that is up to 0.1 eV per atom above the lowest, with another gap and another ranking of the magnetic orders.", "The ground state's moments on uranium are the spins alone, without the orbital moments that spin–orbit coupling brings. The real moments on uranium, and their order, may be quite different, or they may vanish.", "r²SCAN puts the filled 5f levels of uranium too high and the empty ones too low, so the real gap may be much wider than r²SCAN's, as it was by 1.5 to 2 eV in our tests of three dioxides.", "The ground state's two gaps alone don't show whether spin–orbit coupling has inverted the bands.", "r²SCAN+rVV10 can choose the wrong magnetic order, or give one to a crystal that really has none."], "caution": "The crystal's structure or ground state is in some doubt; see the notes after the results.", "structure": {"cell": {"a": 6.653, "b": 3.926, "c": 7.605, "beta": 107.16}, "sites": [["U", "2a", 0, 0, 0], ["O", "2a", 0.3345, 0, 0], ["Br", "2a", 0.5713, 0, 0.7138], ["Br", "2a", 0.7644, 0, 0.286]], "relaxed_in": "r²SCAN+rVV10", "starting_structure": "a calculated one from the Alexandria database"}, "values": {"band_gap_eV": 2.47, "gap_type": null, "least_direct_gap_eV": null, "band_gap_with_spin_orbit_eV": null}, "ground_state": {"method": "r²SCAN+rVV10", "program": "dft", "energy_above_hull_meV_per_atom": 3, "band_gap_eV": 0.59, "band_gap_with_spin_orbit_eV": 0.34, "magnetic_order": "ferromagnetic", "kind_of_order_is_decided_in_this_method": false}, "notes_on_the_results": {"notes": ["Whether the gap is direct is left open, since the calculated cell, of 16 atoms, is nearly 4 copies of a smaller one, whose bands it folds together.", "The remaining notes are on the crystal's structure and ground state.", "The magnetic order is undecided, since an order that lay near or below parallel spins in rougher runs has no final run on this structure.", "A distortion to a lower symmetry shifts atoms by up to 0.04 Å, which is averaged out in the structure that is given."]}, "run_times": {"this_property": ["HSE06 single point with band energies (16 atoms, 24 k-points, bands at 7 k-points, spin-polarised): 25 min on 16 vCPUs (AMD EPYC).", "PBEsol+U single point, with its SCF unconverged (16 atoms, 8 k-points, spin-polarised): 4.2 min on 4 vCPUs (Intel Xeon Platinum 8488C).", "PBEsol+U single point, 2 runs (16 atoms, 8 k-points, spin-polarised): 31 s to 3.8 min each on 4 vCPUs.", "PBEsol+U search for the lowest filling of the orbitals (16 atoms, 8 k-points, spin-polarised, light settings): 4.2 min on 4 vCPUs (AMD EPYC).", "HSE06 single point with band energies, with its SCF unconverged, 2 runs (16 atoms, 24 k-points, bands at 7 k-points, spin-polarised): 2.0 to 5.4 min each on 16 vCPUs (AMD EPYC).", "Together these used 9.5 vCPU-hours."]}}